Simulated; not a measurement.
{"formula": "BaMgGa3", "space_group": "Cmcm", "property": "orbital make-up of the electronic states", "method": {"name": "r²SCAN, with Löwdin's projections of the states", "program": "our DFT code", "known_error": "In our tests on 61 crystals, our DFT code and VASP agreed within 0.05 eV on a centre and 1 point on a share nine times in ten, but another choice of orbitals often changes a share by 10 to 60% of itself, and typically moves a centre by 0.1 eV, or by 0.3 for an early metal's d and 0.7 for a metal's p."}, "notes": ["Our DFT code projects the states on free atoms' orbitals, made orthogonal by Löwdin's method, and our own script averages over energy, so counts and shares are approximate.", "A shell's centre is the mean energy of the middle 80% of its filled states, over all its element's atoms, and its marks are the means around their 10% and 90% points. Its count includes its share of the bonds, so a formally empty shell has one too.", "Energies are from the Fermi level, and states are counted down to −17 eV. A shell may have gaps between its marks, so its centre is a mean and needn't be a level. Weight in a distant band can pull a mark far out, and the centre too.", "Densities of states are of both spins, and are converged to about 5%, except beside narrow peaks and in dips. Those at the Fermi level are averaged over about 0.1 eV, so beside a steep edge they take in its tail.", "The rest of the states lies in shells that aren't named, such as most elements' outer s, or in no orbital, as between the atoms. Most metals' empty p shells aren't projected on, so their neighbours' counts and shares take in part of that weight.", "The empty d shell of Ba is projected on for the shares, and not for the counts.", "The d shell of Ba is wide enough to take in part of the neighbours' states, so its weight at the Fermi level can be too high.", "These states are calculated without spin–orbit coupling, which would split Ba 5p."], "values": {"filled_shells": {"Ba 5p": {"electrons_per_atom": 5.9, "centre_eV": -13.4, "lower_mark_eV": -13.6, "upper_mark_eV": -12.4}, "Ga 4s": {"electrons_per_atom": 1.2, "centre_eV": -6.22, "lower_mark_eV": -8.3, "upper_mark_eV": -2.7}, "Ga 4p": {"electrons_per_atom": 2.7, "centre_eV": -2.17, "lower_mark_eV": -7.0, "upper_mark_eV": -0.4}}, "states_at_the_fermi_level_per_eV_per_atom": 0.45, "mean_states_per_eV_per_atom_in_ranges_from_the_fermi_level": {"−1.5 to 0 eV": 0.58, "−0.3 to 0 eV": 0.45, "0 to 0.3 eV": 0.44, "0 to 1.5 eV": 0.34}, "shares_at_the_fermi_level_percent": {"Ga 4p": 68, "Ba 5d": 22, "Ga 4s": 3, "the rest": 7}, "states_at_the_fermi_level_per_eV_per_atom_of_its_element": {"Ba 5d": 0.49, "Ga 4s": 0.021, "Ga 4p": 0.51}}, "structure": {"cell": {"a": 4.708, "b": 24.98, "c": 4.336}, "sites": [["Ba", "4c", 0, 0.0799, 0.25], ["Mg", "4c", 0, 0.7933, 0.25], ["Ga", "4c", 0, 0.3676, 0.25], ["Ga", "4c", 0, 0.4749, 0.25], ["Ga", "4c", 0, 0.6844, 0.25]], "relaxed_in": "r²SCAN", "starting_structure": "a calculated one from the Alexandria database"}, "ground_state": {"method": "r²SCAN", "program": "our DFT code", "energy_above_hull_meV_per_atom": 92, "magnetic_order": "none"}, "notes_on_the_results": {"notes": ["Within 1.5 eV of the Fermi level the density of states, per eV and atom and averaged over about 0.1 eV, is highest (0.81) at −0.55 eV. It stays above half of that from −1.98 to +0.38 eV, which reaches beyond those 1.5 eV. Within 1.5 eV of the Fermi level it is lowest (0.25) at the upper end of that range.", "The remaining notes are on the crystal's structure and ground state.", "The crystal lies 92 meV per atom above another structure of this formula, one built by analogy with a form of BaMgIn₃, in space group I-4m2."]}, "run_times": {"this_property": ["Our DFT code, r²SCAN single point with density of states, 2 runs (10 atoms, 8×8×8 k-mesh, 2,940-point k-mesh for the density of states): 28 to 88 s each on 16 vCPUs.", "Of these, the runs added for the analysis of the shells (methods run: r²SCAN) used 7.5 vCPU-minutes.", "Of these, the runs added for the analysis of the Fermi level (methods run: r²SCAN) used 23 vCPU-minutes.", "A calculation may also rest on runs that weren't added for it."]}}